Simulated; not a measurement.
{"series": "A surface atom takes its neighbour's end group and leaves with two (the surface: Si(100)-(2×1), with one X on each dimer atom; the site: 1; the atom's end groups: X; the atom's bonds to the solid: 3; the dopant: As; the group that moves: X)", "what_changes": "the halogen X", "about": "These values are gathered from the members' own records, and the series may have further members that aren't given here. A pair of members is compared in the methods that have both. The methods disagree on it if two put it in opposite orders, each by more than any stated margin, and it's otherwise too close to tell if one is within that margin. Signs are counted likewise. A percentage is null where the mean size is within the margin. Agreement between methods doesn't show that they're right.", "quantities": [{"quantity": "the largest rise on the whole way from the reactants to the products, any desorption included, in eV", "methods_and_checks": ["Plane-wave PAW DFT on slabs in VASP 6.6.1, with no zero-point terms. A learned potential proposed the structures, r²SCAN+rVV10 converged them, and any other method is a single point on those. Against seven measured activation energies of eliminations from silanes, halodisilanes and germanes in the gas, r²SCAN+rVV10 with zero-point terms was off by 0.18 eV on average (8%), and missed our mark on the changes between like reactions (0.28 eV off, or about 100% of their mean size). On those molecules ωB97M-V (7%) and CCSD(T) (5%) met our marks. Taking SiF₂, SiCl₂, GeCl₂ or GeBr₂ out of a whole dimer on a perfect (100) terrace needed about twice the energy that their measured desorption temperatures imply (2.1 eV or 93% more, for an assumed prefactor of 10¹⁴ per second), which missed our mark, so a real face probably loses them by another route. These checks, and any counts of repeated searches, are from calculations in our DFT code, another code. The quickest 26 of 28 steps that were searched afresh in both codes had the same sort of outcome, though in one a search found only a part of the path. Their r²SCAN+rVV10 barriers and other energies differed by a mean 0.018 eV (under 2%), and by at most 0.05 eV but for two reaction energies (0.13 and 0.28 eV), whose searches probably found different products. The other 2 weren't compared. RPBE has no dispersion term, so can put a state that dispersion binds, as it does a large adsorbed molecule, far too high. The methods' agreement is therefore also counted without it."], "members": [{"member": "F", "note": "Its own record lists a doubt.", "r²SCAN+rVV10": 4.32, "HSE06-D3(BJ)": 4.3, "rev-vdW-DF2": 3.62, "RPBE": 3.28}, {"member": "Cl", "note": "Its own record lists a doubt.", "r²SCAN+rVV10": 4.97, "HSE06-D3(BJ)": 5.12, "rev-vdW-DF2": 4.32, "RPBE": 3.39}], "agreement": {"margin": 0.03, "all methods but RPBE": {"on_each_member's_sign": {"agree": 2, "disagree": 0}, "on_each_pair's_order": {"agree": 1, "disagree": 0}}, "all methods": {"on_each_member's_sign": {"agree": 2, "disagree": 0}, "on_each_pair's_order": {"agree": 1, "disagree": 0}}, "HSE06-D3(BJ) against r²SCAN+rVV10": {"on_each_member's_sign": {"agree": 2, "disagree": 0}, "on_each_pair's_order": {"agree": 1, "disagree": 0}, "mean_difference": 0.065, "mean_absolute_difference_as_percent_of_the_mean_size": 1.8, "mean_absolute_difference_in_changes_between_members_as_percent_of_their_mean_size": 26.2}, "rev-vdW-DF2 against r²SCAN+rVV10": {"on_each_member's_sign": {"agree": 2, "disagree": 0}, "on_each_pair's_order": {"agree": 1, "disagree": 0}, "mean_difference": -0.675, "mean_absolute_difference_as_percent_of_the_mean_size": 14.5, "mean_absolute_difference_in_changes_between_members_as_percent_of_their_mean_size": 7.7}, "RPBE against r²SCAN+rVV10": {"on_each_member's_sign": {"agree": 2, "disagree": 0}, "on_each_pair's_order": {"agree": 1, "disagree": 0}, "mean_difference": -1.31, "mean_absolute_difference_as_percent_of_the_mean_size": 28.2, "mean_absolute_difference_in_changes_between_members_as_percent_of_their_mean_size": 83.1}}}, {"quantity": "the reaction energy, in eV", "methods_and_checks": ["Plane-wave PAW DFT on slabs in VASP 6.6.1, with no zero-point terms. A learned potential proposed the structures, r²SCAN+rVV10 converged them, and any other method is a single point on those. Against seven measured activation energies of eliminations from silanes, halodisilanes and germanes in the gas, r²SCAN+rVV10 with zero-point terms was off by 0.18 eV on average (8%), and missed our mark on the changes between like reactions (0.28 eV off, or about 100% of their mean size). On those molecules ωB97M-V (7%) and CCSD(T) (5%) met our marks. Taking SiF₂, SiCl₂, GeCl₂ or GeBr₂ out of a whole dimer on a perfect (100) terrace needed about twice the energy that their measured desorption temperatures imply (2.1 eV or 93% more, for an assumed prefactor of 10¹⁴ per second), which missed our mark, so a real face probably loses them by another route. These checks, and any counts of repeated searches, are from calculations in our DFT code, another code. The quickest 26 of 28 steps that were searched afresh in both codes had the same sort of outcome, though in one a search found only a part of the path. Their r²SCAN+rVV10 barriers and other energies differed by a mean 0.018 eV (under 2%), and by at most 0.05 eV but for two reaction energies (0.13 and 0.28 eV), whose searches probably found different products. The other 2 weren't compared. RPBE has no dispersion term, so can put a state that dispersion binds, as it does a large adsorbed molecule, far too high. The methods' agreement is therefore also counted without it."], "members": [{"member": "F", "note": "Its own record lists a doubt.", "r²SCAN+rVV10": 4.32, "HSE06-D3(BJ)": 4.3, "rev-vdW-DF2": 3.62, "RPBE": 3.14}, {"member": "Cl", "note": "Its own record lists a doubt.", "r²SCAN+rVV10": 4.97, "HSE06-D3(BJ)": 5.12, "rev-vdW-DF2": 4.32, "RPBE": 3.39}], "agreement": {"margin": 0.03, "all methods but RPBE": {"on_each_member's_sign": {"agree": 2, "disagree": 0}, "on_each_pair's_order": {"agree": 1, "disagree": 0}}, "all methods": {"on_each_member's_sign": {"agree": 2, "disagree": 0}, "on_each_pair's_order": {"agree": 1, "disagree": 0}}, "HSE06-D3(BJ) against r²SCAN+rVV10": {"on_each_member's_sign": {"agree": 2, "disagree": 0}, "on_each_pair's_order": {"agree": 1, "disagree": 0}, "mean_difference": 0.065, "mean_absolute_difference_as_percent_of_the_mean_size": 1.8, "mean_absolute_difference_in_changes_between_members_as_percent_of_their_mean_size": 26.2}, "rev-vdW-DF2 against r²SCAN+rVV10": {"on_each_member's_sign": {"agree": 2, "disagree": 0}, "on_each_pair's_order": {"agree": 1, "disagree": 0}, "mean_difference": -0.675, "mean_absolute_difference_as_percent_of_the_mean_size": 14.5, "mean_absolute_difference_in_changes_between_members_as_percent_of_their_mean_size": 7.7}, "RPBE against r²SCAN+rVV10": {"on_each_member's_sign": {"agree": 2, "disagree": 0}, "on_each_pair's_order": {"agree": 1, "disagree": 0}, "mean_difference": -1.38, "mean_absolute_difference_as_percent_of_the_mean_size": 29.7, "mean_absolute_difference_in_changes_between_members_as_percent_of_their_mean_size": 61.5}}}]}